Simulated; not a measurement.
{"formula": "HfNiPtZn", "space_group": "I-4m2", "property": "relaxed structure and formation energy", "method": {"name": "r²SCAN", "program": "dft", "known_error": "On alloys and other crystals with few anions or none in our tests, it missed measured formation enthalpies by 0.05 eV per atom and volumes by 1.5% on average. Its competing phases and elements may have used any of our builds. Put on one zero, their energies agreed within 0.13 meV per atom in nine of ten, but about one magnetic run in fifty ended in another state."}, "notes": ["A learned potential took the relaxation's first steps, and DFT finished it. No distortion of lower symmetry was looked for, except any that an order of spins or orbitals brings, so the crystal may be unstable against one.", "The values with spin–orbit coupling rest on a further run, with no atom moved. All the others leave it out.", "The hull is built from a list of measured and predicted phases of these elements, in the same method. Most of those were relaxed by a learned potential and then loosely by DFT, which in a few left the potential's cell as it was.", "In our tests the cohesive energies of 22 transition metals missed by 0.4 eV per atom on average, and a compound carries its elements' errors in proportion.", "The states at the Fermi level are averaged over about 0.1 eV.", "The formation energy is relative to hcp Hf, ferromagnetic fcc Ni, fcc Pt and hcp Zn.", "Our list of phases has no other structure of this formula, so none was compared."], "structure": {"cell": {"a": 3.983, "c": 7.48}, "sites": [["Hf", "2a", 0, 0, 0], ["Ni", "2c", 0, 0.5, 0.25], ["Pt", "2d", 0, 0.5, 0.75], ["Zn", "2b", 0, 0, 0.5]], "relaxed_in": "r²SCAN", "before_relaxation": {"source": "a calculated one from the Alexandria database", "space_group": "I-4m2", "cell": {"a": 4.019, "c": 7.539}, "sites": [["Hf", "2a", 0, 0, 0], ["Ni", "2c", 0, 0.5, 0.25], ["Pt", "2d", 0, 0.5, 0.75], ["Zn", "2b", 0, 0, 0.5]]}}, "values": {"formation_energy_eV_per_atom": -0.693, "energy_above_hull_meV_per_atom": 52, "cohesive_energy_eV_per_atom": 5.24, "band_gap_eV": 0.0, "states_at_fermi_level_per_eV_per_atom": 0.31, "unenhanced_sommerfeld_coefficient_mJ_per_K2_per_mol_of_atoms": 0.72, "density_g_per_cm3": 13.93, "volume_Å3_per_atom": 14.83, "magnetic_order": "none", "formation_energy_with_spin_orbit_eV_per_atom": -0.691, "band_gap_with_spin_orbit_eV": 0.0, "states_at_fermi_level_with_spin_orbit_per_eV_per_atom": 0.3, "dimensions_of_bonding": 3, "is_polar": false, "nearest_neighbours_Å": {"Hf–Ni": 2.73, "Hf–Pt": 2.73, "Ni–Zn": 2.73}, "neighbours": {"Hf": "4 Ni at 2.73 Å, 4 Pt at 2.73 Å and 4 Zn at 2.82 Å [cuboctahedron]", "Ni": "4 Hf at 2.73 Å, 4 Zn at 2.73 Å and 4 Pt at 2.82 Å [cuboctahedron]", "Pt": "4 Hf at 2.73 Å, 4 Zn at 2.73 Å and 4 Ni at 2.82 Å [cuboctahedron]", "Zn": "4 Ni at 2.73 Å, 4 Pt at 2.73 Å and 4 Hf at 2.82 Å [cuboctahedron]"}, "shortest_distances_of_other_pairs_Å": {"Hf–Hf": 3.98, "Ni–Ni": 3.98, "Pt–Pt": 3.98, "Zn–Zn": 3.98}, "lowest_mixture_of_other_formulas": [{"formula": "HfPtZn", "space_group": "Cmcm", "share_of_atoms": 0.5, "formation_energy_eV_per_atom": -0.908, "structure_is_by_analogy": true}, {"formula": "HfNi2Pt", "space_group": "Cmcm", "share_of_atoms": 0.333, "formation_energy_eV_per_atom": -0.748, "structure_is_by_analogy": true}, {"formula": "NiZn", "space_group": "P4/mmm", "share_of_atoms": 0.167, "formation_energy_eV_per_atom": -0.254, "structure_is_from": "the Materials Project"}], "energy_above_that_mixture_meV_per_atom": 52}, "notes_on_the_results": {"notes": ["No lower state came from starting with parallel or opposed spins. The first, coarse run had moments, which died in the relaxation."]}, "run_times": {"relaxation_and_ground_state": ["The learned potential PET-OMat, first guess at the structure, which DFT may not use (4 atoms): 8 s on 4 vCPUs (AMD EPYC).", "r²SCAN single point, 8 runs: from 8 s (4 atoms, 600 k-points, light settings) to 38 s (8 atoms, 300 k-points, spin-polarised, light settings) on 4 vCPUs (AMD EPYC), summing to 2.3 min.", "r²SCAN relaxation, 2 runs (4 atoms, 600 k-points, spin-polarised, 6 steps): 29 to 30 s each on 4 vCPUs (AMD EPYC).", "r²SCAN relaxation (4 atoms, 3,456 k-points, 5 steps): 16 s on 16 vCPUs (AMD EPYC).", "r²SCAN single point with band energies (4 atoms, 800 k-points, bands at 301 k-points): 22 s on 4 vCPUs (AMD EPYC).", "r²SCAN single point with density of states (4 atoms, 15×15×15 k-mesh): 38 s on 4 vCPUs (AMD EPYC).", "r²SCAN+SOC single point with density of states (4 atoms, 15×15×15 k-mesh): 30 s on 16 vCPUs (AMD EPYC).", "Together these used 30 vCPU-minutes."]}}